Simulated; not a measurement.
{"formula": "Na4Y3TiS8", "space_group": "R-3m", "property": "relaxed structure and formation energy", "method": {"name": "r²SCAN", "program": "dft", "known_error": "On compounds other than oxides and halides in our tests, it missed measured formation enthalpies by 0.06 eV per atom and volumes by 1.6% on average. Its competing phases and elements may have used any of our builds. Put on one zero, their energies agreed within 0.13 meV per atom in nine of ten, but about one magnetic run in fifty ended in another state."}, "notes": ["A learned potential took the relaxation's first steps, and DFT finished it. No distortion of lower symmetry was looked for, except any that an order of spins or orbitals brings, so the crystal may be unstable against one.", "The hull is built from a list of measured and predicted phases of these elements, in the same method. Most of those were relaxed by a learned potential and then loosely by DFT, which in a few left the potential's cell as it was.", "In our tests the cohesive energies of 22 transition metals missed by 0.4 eV per atom on average, and a compound carries its elements' errors in proportion.", "A label such as Na1 counts that element's sites, in the structure's order.", "The formation energy is relative to bcc Na, hcp Y (ferromagnetic in r²SCAN, unlike the real metal; the moments lower that metal by about 40 meV per Y atom), ω-Ti (lower in r²SCAN than its usual form) and orthorhombic S₈.", "Our list of phases has no other structure of this formula, so none was compared.", "r²SCAN can choose the wrong magnetic order, or give one to a crystal that really has none."], "caution": "Some of these results are doubtful; see the notes after them.", "structure": {"cell": {"a": 7.794, "c": 19.823}, "sites": [["Na", "3a", 0, 0, 0], ["Na", "9e", 0.5, 0, 0], ["Y", "9d", 0.5, 0, 0.5], ["Ti", "3b", 0, 0, 0.5], ["S", "6c", 0, 0, 0.244], ["S", "18h", 0.1583, 0.8417, 0.5738]], "relaxed_in": "r²SCAN", "before_relaxation": {"source": "a calculated one from the Alexandria database", "space_group": "R-3m", "cell": {"a": 7.795, "c": 20.041}, "sites": [["Na", "3a", 0, 0, 0], ["Na", "9e", 0.5, 0, 0], ["Y", "9d", 0.5, 0, 0.5], ["Ti", "3b", 0, 0, 0.5], ["S", "6c", 0, 0, 0.2436], ["S", "18h", 0.1573, 0.8427, 0.5734]]}}, "values": {"formation_energy_eV_per_atom": -1.977, "energy_above_hull_meV_per_atom": 32, "cohesive_energy_eV_per_atom": 4.79, "band_gap_eV": 0.6, "density_g_per_cm3": 3.17, "volume_Å3_per_atom": 21.73, "magnetic_order": "antiferromagnetic", "kind_of_order_is_decided_in_this_method": false, "net_moment_μB_per_formula_unit": 0.0, "dimensions_of_bonding": 3, "is_polar": false, "nearest_neighbours_Å": {"Ti–S": 2.59, "Y–S": 2.72, "Na–S": 2.86}, "neighbours": {"Na1": "6 S at 2.99 Å [NaS₆ octahedron, angles 86 to 94°]", "Na2": "6 S (2 at 2.86 and 4 at 2.87 Å) [NaS₆ octahedron, angles 80 to 100°]", "Y": "6 S (2 at 2.72 and 4 at 2.73 Å) [YS₆ octahedron, angles 83 to 97°]", "Ti": "6 S at 2.59 Å [TiS₆ octahedron]", "S1": "3 Y at 2.72 Å and 3 Na at 2.86 Å", "S2": "1 Ti at 2.59 Å, 2 Y at 2.73 Å and 3 Na (2 at 2.87 and 1 at 2.99 Å)"}, "shortest_distances_of_other_pairs_Å": {"Na–Na": 3.9, "Y–Y": 3.9, "Y–Ti": 3.9, "Na–Y": 4.0, "Na–Ti": 4.0}, "lowest_mixture_of_other_formulas": [{"formula": "NaYS2", "space_group": "R-3m", "share_of_atoms": 0.75, "formation_energy_eV_per_atom": -2.146, "structure_is_from": "the Materials Project"}, {"formula": "NaTiS2", "space_group": "R-3m", "share_of_atoms": 0.25, "formation_energy_eV_per_atom": -1.597, "structure_is_from": "the Materials Project"}], "energy_above_that_mixture_meV_per_atom": 32}, "notes_on_the_results": {"notes": ["Through its 6 S, Na1 shares edges with 6 Na and 6 Y, and corners with 6 Ti. Through its 6 S, Na2 shares edges with 6 Na, 4 Y and 2 Ti, and corners with 6 Y. Through its 6 S, Y shares edges with 6 Na, 4 Y and 2 Ti, and corners with 6 Na. Through its 6 S, Ti shares edges with 6 Na and 6 Y, and corners with 6 Na.", "The magnetic order is undecided, since the lowest states are too close to rank with confidence.", "The gap depends on the order: in r²SCAN and on the same k-points, another state, with a net moment of 1.0 μB per formula unit, has a gap that is 0.12 eV narrower.", "In its magnetic order, a distortion shifts atoms by up to 0.03 Å, which is averaged out in the structure that is given. Before that averaging, Ti has 6 S (2 at 2.56 and 4 at 2.61 Å).", "Whether the band gap is direct is left open, since the calculated cell, of 32 atoms, is nearly 8 copies of a smaller one, whose bands it folds together.", "Without a U, the gap in r²SCAN of a compound with moments on an open d shell can be several times too narrow."]}, "run_times": {"relaxation_and_ground_state": ["The learned potential PET-MAD, first guess at the structure, which DFT may not use (16 atoms): 12 s on 4 vCPUs (Intel Xeon).", "r²SCAN single point (16 atoms, 3×3×3 k-mesh, spin-polarised): 18 s on 4 vCPUs (Intel Xeon).", "r²SCAN single point, 4 runs (spin-polarised): from 11 s (16 atoms, 5×5×5 k-mesh, light settings) to 44 s (16 atoms, 9×9×9 k-mesh) on 16 vCPUs (Intel Xeon), summing to 81 s.", "r²SCAN relaxation (16 atoms, 5×5×5 k-mesh, spin-polarised, 5 steps): 42 s on 16 vCPUs (Intel Xeon).", "r²SCAN single point, 2 runs (16 atoms, light settings): 10 s (5×5×5 k-mesh) and 18 s (4×4×4 k-mesh, spin-polarised) on 4 vCPUs (Intel Xeon).", "r²SCAN single point, 7 runs (spin-polarised): from 11 s (16 atoms, 4×4×4 k-mesh, light settings) to 82 s (32 atoms, 64 k-points, light settings) on 16 vCPUs, summing to 4.4 min.", "r²SCAN relaxation (32 atoms, 30 k-points, spin-polarised, 5 steps): 71 s on 16 vCPUs (Intel Xeon).", "r²SCAN single point with band energies, 3 runs (32 atoms, 64 k-points, spin-polarised): from 54 s (bands at 15 k-points) to 92 s (bands at 77 k-points) on 16 vCPUs (Intel Xeon), summing to 3.8 min.", "Together these used 3.1 vCPU-hours."]}}